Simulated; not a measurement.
{"formula": "MgPdPtAl", "space_group": "F-43m", "property": "plasma frequency and Fermi velocity", "method": {"name": "r²SCAN", "program": "The DFT code and BoltzTraP2 26.3.1", "known_error": "In our tests on 28 metals, its plasma frequencies missed the measured ones by 13% in the median and were mostly too high, most of all in the magnets Fe and FeSn, at 1.7 and 2.6 times the measured."}, "notes": ["BoltzTraP2 interpolated the bands from 120 irreducible k-points. The sums over the Fermi surface are at 300 K, without spin–orbit coupling. The plasma frequency is Drude's, unscreened. All electrons are taken to have one mean free path λ, which isn't calculated. Correlations that make electrons heavier are left out."], "values": {"plasma_frequency_eV": 7.83, "rms_fermi_velocity_1e5_m_per_s": 9.93, "resistivity_times_mean_free_path_1e-16_ohm_m2": 8.21}, "structure": {"cell": {"a": 6.186}, "sites": [["Mg", "4a", 0, 0, 0], ["Pd", "4c", 0.25, 0.25, 0.25], ["Pt", "4d", 0.75, 0.75, 0.75], ["Al", "4b", 0.5, 0.5, 0.5]], "relaxed_in": "r²SCAN", "starting_structure": "a calculated one from the Open Quantum Materials Database"}, "ground_state": {"method": "r²SCAN", "program": "dft", "energy_above_hull_meV_per_atom": 0, "magnetic_order": "none"}, "notes_on_the_results": {"notes": ["On their own k-mesh, these sums have 0.35 states per eV and atom at the Fermi level."]}, "run_times": {"this_property": ["r²SCAN single point with band energies, 3 runs (4 atoms, 9×9×9 k-mesh): from 7 s (bands at 56 k-points) to 12 s (bands at 320 k-points) on 4 vCPUs (AMD EPYC), summing to 26 s.", "BoltzTraP2, band interpolation and Boltzmann transport, 2 runs (4 atoms, 3 bands): 9 s (56 irreducible k-points) and 9 s (120 irreducible k-points) on 4 vCPUs (AMD EPYC).", "Together these used 2.9 vCPU-minutes."]}}